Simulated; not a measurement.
{"formula": "SrAg3Se3", "space_group": "R-3", "property": "band gap", "method": {"name": "HSE06, without phonons or spin–orbit coupling", "program": "dft", "known_error": "In our tests HSE06 closed several narrow gaps, of up to 0.3 eV, and an optical one of 0.75 eV. A zero can also be false where the real crystal has a lower symmetry."}, "notes": ["The calculation keeps the crystal's symmetry, so it could miss a gap that needs orbitals or charges to order, or atoms to pair."], "structure": {"cell": {"a": 7.476, "c": 21.688}, "sites": [["Ag", "18f", -0.0004, 0.3424, 0.1252], ["Sr", "6c", 0, 0, 0.3335], ["Se", "18f", 0.0002, 0.3266, 0.9181]], "relaxed_in": "r²SCAN+rVV10", "starting_structure": "a calculated one from the Alexandria database"}, "values": {"band_gap_eV": 0.0}, "ground_state": {"method": "r²SCAN+rVV10", "program": "dft", "energy_above_hull_meV_per_atom": 100, "band_gap_eV": 0.0, "magnetic_order": "none"}, "run_times": {"this_property": ["HSE06 single point with band energies (14 atoms, 4×4×4 k-mesh, bands at 3 k-points): 1.8 min on 16 vCPUs (Intel Xeon).", "HSE06 single point (14 atoms, 4×4×4 k-mesh): 54 s on 16 vCPUs (Intel Xeon).", "Together these used 43 vCPU-minutes."]}}